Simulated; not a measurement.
{"molecule": "pyrrolidine", "what": "How pyrrolidine ionises, takes up an electron and breaks into ions, in the gas", "formula": "C4H9N", "smiles": "C1CCNC1", "about": "Each species is calculated as one molecule in vacuum, in its lowest form found. Molecules are chosen to fill series, and some have never been made.", "series": ["The ions of alkylamines, in the gas", "Ions by the loss of H from alkylamines, in the gas"], "method": {"program": "PySCF 2.15.1, with density fitting. Our own code converges most of its orbitals, by direct minimisation, moves the atoms, and does some of its sums in a faster order.", "structures": "Relaxed in ωB97X-D3(BJ) and def2-TZVP (def2-SVP on C and H past 12 atoms), with core potentials beyond Kr, and with diffuse s and p functions for an anion. Differences of its forces gave the harmonic vibrations. Hirshfeld's charges and spins rest on spherical, spin-restricted Hartree–Fock atoms in their ground configurations, with fractional fillings.", "search": "A neutral's shapes, conformers and spins were searched with the learned potential OrbMol-v2, and then with DFT. Each ion was relaxed in its likely spins, first in def2-SVP, from the neutral's structure, from forms that the potential proposed and, with up to 8 atoms, from stretched and bent ones. It's the lowest form that any start reached, even if its bonds changed. Other isomers weren't searched for, and may lie lower.", "energies": "Differences of single points on those structures, with all electrons and scalar relativity (X2C), in x2c-TZVPPall with diffuse s, p and d functions (on H, x2c-TZVPall with a diffuse s). Each electronic state is the lowest found in ωB97X-D3(BJ), and the other methods start from it. Open shells are unrestricted, and so is a singlet where that was found to lower it. The main method is ωB97M-V, whose VV10 term is added after convergence, and B2GP-PLYP is a double hybrid. Each species has the spin that is lowest in ωB97M-V, unless all three other functionals put another lower. PBE0, and r²SCAN more so, tend to spread a hole or an extra electron too widely, which makes such ions too stable. An anion counts only if it holds its electron, in ωB97M-V and at its own structure, since the energy of one that doesn't depends on the basis.", "CCSD(T)": "On BHandHLYP's determinant of the same state, in x2c-QZVPPall with diffuse s to f functions (on H, x2c-TZVPPall with diffuse s and p). The empty orbitals are cut to the natural ones with fillings over about 10⁻⁴, and MP2 adds the rest. The valence is correlated, with the outer core of groups 1 to 12 and the filled d shell of groups 13 and 14. It isn't extrapolated to a complete basis.", "shared_terms": "Every method's value includes the same spin–orbit shift, from two-component X2C with Boettger's screening, in a split-valence basis, with 30% exact and 70% non-collinear Slater exchange, whose spin part is scaled where a transition metal's spin would otherwise change. In tests that scaling itself lowered a state by up to 0.14 eV (2% of an ionisation energy), and which states had it isn't recorded. The shift can also miss much of a degenerate level's lowering, which matters most in small radicals of heavy metals. Adiabatic values and thresholds are for 0 K, with the same unscaled zero-point energies. Vertical ones have none. An affinity is positive where the anion lies below the neutral.", "neutrals_whose_search_was_refined_in_PBE0-D3(BJ)_in_dft": ["pyrrolidine", "NC4H8"]}, "checks_against_measurements": ["On 58 measured vertical ionisation energies of main-group molecules (all closed-shell, and mostly halides, hydrides and organics), ωB97M-V is off by a mean of 0.14 eV (1.3%), which passes the limit of 3% that was set beforehand, as do its trends. Its mean signed error is -0.7%, and its largest is 0.64 eV. Its differences between related molecules are 8% off, and 123 of the 123 that are clearly not zero have the right sign. The other methods' mean errors are PBE0-D3(BJ) 2.6% on 58, r²SCAN-D4 3.9% on 58, B2GP-PLYP-D3(BJ) 1.5% on 58, CCSD(T) 0.8% on 57.", "On 34 measured adiabatic ionisation energies of main-group molecules (mostly small hydrides, halides and alkyls, and none of Ga, In, Sn or Zn), ωB97M-V is off by a mean of 0.16 eV (1.6%), which passes the limit of 3% that was set beforehand, as do its trends. Its mean signed error is -1.5%, and its largest is 0.49 eV. Its differences between related molecules are 6% off, and 62 of the 63 that are clearly not zero have the right sign. The other methods' mean errors are PBE0-D3(BJ) 2.0% on 52, r²SCAN-D4 2.6% on 52, B2GP-PLYP-D3(BJ) 1.4% on 52, CCSD(T) 0.7% on 52. Cases that ωB97M-V was probably fitted to don't count for it.", "On 16 measured thresholds of dissociative ionisation (of halomethanes, three hydrides and three carbonyls), ωB97M-V is off by a mean of 0.25 eV (2.1%), which passes the limit of 3% that was set beforehand, as do its trends. Its mean signed error is -2.1%, and its largest is 0.86 eV. Its differences between related molecules are 8% off, and 20 of the 21 that are clearly not zero have the right sign. The other methods' mean errors are PBE0-D3(BJ) 0.8% on 16, r²SCAN-D4 2.1% on 16, B2GP-PLYP-D3(BJ) 4.0% on 16, CCSD(T) 1.0% on 14.", "Vertical affinities and the other thresholds have no check of their own."], "check_of_the_search": "120 of these molecules, of up to 25 atoms, were drawn at random and calculated again from other starts, with twice the search. Of 63 main-group ones, 59 kept their ionisation energies and adiabatic affinity within 0.05 eV (about 0.5% of an ionisation energy), and in 1 a value changed by over 0.2 eV or only one search found the ion. Of 57 with a transition metal, 54 kept their ionisation energies and adiabatic affinity within 0.05 eV (about 0.5% of an ionisation energy), and in none a value changed by over 0.2 eV or only one search found the ion.", "check_in_a_second_code": "Psi4 1.11 repeated ωB97M-V's single points for 56 small molecules drawn at random, from its own first guess and with no search for the electronic state. Of 99 adiabatic ionisation energies and affinities, 88 agree within 0.02 eV (about 0.2% of an ionisation energy, or 1% of an affinity), and 9 differ by over 0.1 eV. In 8 of those Psi4's total energies are the higher, as they would be if it stopped in a higher state. The median difference is 0.3 meV. ", "ionisation": {"vertical_ionisation_energy": {"eV": {"ωB97M-V": 8.93, "PBE0-D3(BJ)": 8.77, "r²SCAN-D4": 8.69, "B2GP-PLYP-D3(BJ)": 8.91, "CCSD(T)": 9.0}, "agreement": "They agree on its sign, and span 0.31 eV (3% of ωB97M-V's).", "of_which_eV": {"spin–orbit": 0.0}}, "adiabatic_ionisation_energy": {"eV": {"ωB97M-V": 7.86, "PBE0-D3(BJ)": 7.69, "r²SCAN-D4": 7.6, "B2GP-PLYP-D3(BJ)": 7.85, "CCSD(T)": 7.98}, "agreement": "They agree on its sign, and span 0.38 eV (5% of ωB97M-V's).", "of_which_eV": {"zero-point": -0.06, "spin–orbit": 0.0}}, "the_ion's_relaxation_from_the_neutral's_structure_in_ωB97M-V_eV": -1.02, "the_orbital_that_is_emptied_in_ωB97M-V": {"percent_on": {"N 2p": 71, "C 2p": 14, "H 1s": 6, "N 2s": 5}, "rms_radius_Å": 1.4, "without_that_electron_it_is_a": "doublet"}}, "attachment": {"notes": ["At the neutral's structure, pyrrolidine⁻ isn't bound in these calculations, so no vertical affinity is given.", "No form of pyrrolidine⁻ was found that holds its electron and lies less than 1 eV above pyrrolidine, in ωB97X-D3(BJ) and without zero-point energy."]}, "breaking": {"a_threshold_is": "The least energy that an electron has to bring, for two parts at rest in their lowest forms. An ion can appear later than that, since no barrier or rate of breaking is calculated, and attachment happens only at the molecule's resonances, which aren't calculated either. A negative threshold means that the step gives out energy. To break a bond into neutrals or an ion pair, an electron usually has to excite the molecule first, which can take several eV more than the energy given. Only the breaks that are listed were calculated, and another, such as one within a ligand or the loss of H2 or HX, may need less.", "breaks": [{"parts": [{"species": "NC4H8", "name": "the neutral radical of the pyrrolidino ligand", "spins": {"NC4H8": "doublet", "NC4H8⁺": "singlet", "NC4H8⁻": "singlet"}, "in_ωB97M-V_eV": {"adiabatic ionisation energy, to NC4H8⁺ (rearranged)": 5.19, "adiabatic electron affinity": 0.5}, "notes": ["NC4H8⁺ has 1 stretched or broken C–H bond (2.02 Å) and 1 new N–H contact at a bonding distance (1.02 Å).", "In the search's def2-SVP, the lowest form with the neutral's bonds is a singlet 3.5 eV higher, which may not be a minimum."]}, {"species": "H", "name": "hydrogen atom", "spins": {"H": "doublet", "H⁺": "singlet", "H⁻": "singlet"}, "in_ωB97M-V_eV": {"adiabatic ionisation energy": 13.45, "adiabatic electron affinity": 0.76}}], "thresholds": [{"bond dissociation energy at 0 K": "pyrrolidine → NC4H8 + H", "eV": {"ωB97M-V": 3.83, "PBE0-D3(BJ)": 3.67, "r²SCAN-D4": 3.58, "B2GP-PLYP-D3(BJ)": 3.76, "CCSD(T)": 3.87}, "agreement": "They agree on its sign, and span 0.29 eV (8% of ωB97M-V's).", "of_which_eV": {"zero-point": -0.4, "spin–orbit": 0.0}}, {"dissociative ionisation": "e⁻ + pyrrolidine → NC4H8⁺ (rearranged) + H + 2 e⁻", "eV": {"ωB97M-V": 9.02, "PBE0-D3(BJ)": 8.96, "r²SCAN-D4": 8.97, "B2GP-PLYP-D3(BJ)": 8.94, "CCSD(T)": 9.09}, "agreement": "They agree on its sign, and span 0.15 eV (2% of ωB97M-V's).", "of_which_eV": {"zero-point": -0.29, "spin–orbit": 0.0}, "dissociation_energy_of_pyrrolidine⁺_into_these_in_ωB97M-V_eV": 1.16}, {"dissociative ionisation": "e⁻ + pyrrolidine → NC4H8 + H⁺ + 2 e⁻", "eV": {"ωB97M-V": 17.28, "PBE0-D3(BJ)": 17.3, "r²SCAN-D4": 17.18, "B2GP-PLYP-D3(BJ)": 17.34, "CCSD(T)": 17.47}, "agreement": "They agree on its sign, and span 0.29 eV (2% of ωB97M-V's).", "of_which_eV": {"zero-point": -0.4, "spin–orbit": 0.0}, "dissociation_energy_of_pyrrolidine⁺_into_these_in_ωB97M-V_eV": 9.42}, {"dissociative attachment": "e⁻ + pyrrolidine → NC4H8⁻ + H", "eV": {"ωB97M-V": 3.33, "PBE0-D3(BJ)": 3.25, "r²SCAN-D4": 3.13, "B2GP-PLYP-D3(BJ)": 3.23, "CCSD(T)": 3.25}, "agreement": "They agree on its sign, and span 0.20 eV (6% of ωB97M-V's).", "of_which_eV": {"zero-point": -0.47, "spin–orbit": 0.0}}, {"dissociative attachment": "e⁻ + pyrrolidine → NC4H8 + H⁻", "eV": {"ωB97M-V": 3.06, "PBE0-D3(BJ)": 3.08, "r²SCAN-D4": 2.9, "B2GP-PLYP-D3(BJ)": 3.26, "CCSD(T)": 3.15}, "agreement": "They agree on its sign, and span 0.36 eV (12% of ωB97M-V's).", "of_which_eV": {"zero-point": -0.4, "spin–orbit": 0.0}}, {"ion pair": "e⁻ + pyrrolidine → NC4H8⁺ (rearranged) + H⁻ + e⁻", "eV": {"ωB97M-V": 8.26, "PBE0-D3(BJ)": 8.38, "r²SCAN-D4": 8.3, "B2GP-PLYP-D3(BJ)": 8.44, "CCSD(T)": 8.36}, "agreement": "They agree on its sign, and span 0.18 eV (2% of ωB97M-V's).", "of_which_eV": {"zero-point": -0.29, "spin–orbit": 0.0}}]}, {"parts": [{"species": "C4H8N (SMILES [CH]1CCCN1)", "spins": {"C4H8N (SMILES [CH]1CCCN1)": "doublet", "C4H8N⁺ (from the SMILES [CH]1CCCN1)": "singlet", "C4H8N⁻ (from the SMILES [CH]1CCCN1)": "singlet"}, "in_ωB97M-V_eV": {"adiabatic ionisation energy": 5.24, "adiabatic electron affinity": -0.37}}, {"species": "H", "name": "hydrogen atom", "spins": {"H": "doublet", "H⁺": "singlet", "H⁻": "singlet"}, "in_ωB97M-V_eV": {"adiabatic ionisation energy": 13.45, "adiabatic electron affinity": 0.76}}], "thresholds": [{"bond dissociation energy at 0 K": "pyrrolidine → C4H8N (SMILES [CH]1CCCN1) + H", "eV": {"ωB97M-V": 3.78, "PBE0-D3(BJ)": 3.62, "r²SCAN-D4": 3.58, "B2GP-PLYP-D3(BJ)": 3.71, "CCSD(T)": 3.84}, "agreement": "They agree on its sign, and span 0.26 eV (7% of ωB97M-V's).", "of_which_eV": {"zero-point": -0.39, "spin–orbit": 0.0}}, {"dissociative ionisation": "e⁻ + pyrrolidine → C4H8N⁺ (from the SMILES [CH]1CCCN1) + H + 2 e⁻", "eV": {"ωB97M-V": 9.02, "PBE0-D3(BJ)": 8.96, "r²SCAN-D4": 8.98, "B2GP-PLYP-D3(BJ)": 8.95, "CCSD(T)": 9.09}, "agreement": "They agree on its sign, and span 0.14 eV (2% of ωB97M-V's).", "of_which_eV": {"zero-point": -0.29, "spin–orbit": 0.0}, "dissociation_energy_of_pyrrolidine⁺_into_these_in_ωB97M-V_eV": 1.16}, {"dissociative ionisation": "e⁻ + pyrrolidine → C4H8N (SMILES [CH]1CCCN1) + H⁺ + 2 e⁻", "eV": {"ωB97M-V": 17.23, "PBE0-D3(BJ)": 17.26, "r²SCAN-D4": 17.18, "B2GP-PLYP-D3(BJ)": 17.29, "CCSD(T)": 17.44}, "agreement": "They agree on its sign, and span 0.26 eV (2% of ωB97M-V's).", "of_which_eV": {"zero-point": -0.39, "spin–orbit": 0.0}, "dissociation_energy_of_pyrrolidine⁺_into_these_in_ωB97M-V_eV": 9.37}, {"dissociative attachment": "e⁻ + pyrrolidine → C4H8N⁻ (from the SMILES [CH]1CCCN1) + H", "eV": {"ωB97M-V": 4.15, "PBE0-D3(BJ)": 4.13, "r²SCAN-D4": 4.05, "B2GP-PLYP-D3(BJ)": 4.13, "CCSD(T)": 4.11}, "agreement": "They agree on its sign, and span 0.10 eV (2% of ωB97M-V's).", "of_which_eV": {"zero-point": -0.46, "spin–orbit": 0.0}}, {"dissociative attachment": "e⁻ + pyrrolidine → C4H8N (SMILES [CH]1CCCN1) + H⁻", "eV": {"ωB97M-V": 3.02, "PBE0-D3(BJ)": 3.04, "r²SCAN-D4": 2.9, "B2GP-PLYP-D3(BJ)": 3.21, "CCSD(T)": 3.12}, "agreement": "They agree on its sign, and span 0.31 eV (10% of ωB97M-V's).", "of_which_eV": {"zero-point": -0.39, "spin–orbit": 0.0}}, {"ion pair": "e⁻ + pyrrolidine → C4H8N⁺ (from the SMILES [CH]1CCCN1) + H⁻ + e⁻", "eV": {"ωB97M-V": 8.26, "PBE0-D3(BJ)": 8.38, "r²SCAN-D4": 8.3, "B2GP-PLYP-D3(BJ)": 8.44, "CCSD(T)": 8.37}, "agreement": "They agree on its sign, and span 0.18 eV (2% of ωB97M-V's).", "of_which_eV": {"zero-point": -0.29, "spin–orbit": 0.0}}]}], "notes": ["In ωB97M-V the lowest dissociative ionisation here is e⁻ + pyrrolidine → NC4H8⁺ (rearranged) + H + 2 e⁻, at 9.02 eV. It's the lowest in the other methods too.", "Of the thresholds given, the lowest whose ion keeps its own bonds is e⁻ + pyrrolidine → C4H8N⁺ (from the SMILES [CH]1CCCN1) + H + 2 e⁻, at 9.02 eV.", "In ωB97M-V the lowest dissociative attachment here is e⁻ + pyrrolidine → C4H8N (SMILES [CH]1CCCN1) + H⁻, at 3.02 eV. It's the lowest in the other methods too."]}, "structures": [{"species": "pyrrolidine", "spin": "singlet", "in_ωB97X-D3(BJ)": {"parts": [{"part": "CH2", "count": 1, "distances_Å": {"C–H": [1.101, 1.102]}, "Hirshfeld_charge_e": 0.0}, {"part": "CH2", "count": 1, "distances_Å": {"C–C": 1.549, "C–H": [1.101, 1.102]}, "Hirshfeld_charge_e": 0.0}, {"part": "CH2", "count": 2, "distances_Å": {"C–C": 1.547, "C–H": [1.1, 1.104]}, "Hirshfeld_charge_e": 0.06}, {"part": "NH", "count": 1, "distances_Å": {"C–N": [1.467, 1.467], "N–H": 1.015}, "Hirshfeld_charge_e": -0.11}], "zero_point_energy_eV": 3.56, "atoms_Å": "C 0.000 0.000 0.000; C -1.411 -0.629 0.113; C -1.138 -2.120 0.423; N 0.209 -2.193 0.998; C 0.964 -1.183 0.248; H 0.142 0.781 0.764; H 0.174 0.474 -0.978; H -2.004 -0.503 -0.806; H -1.983 -0.162 0.931; H -1.877 -2.572 1.102; H -1.143 -2.709 -0.510; H 0.167 -1.916 1.973; H 1.272 -1.631 -0.712; H 1.880 -0.901 0.787"}}, {"species": "pyrrolidine⁺", "spin": "doublet", "⟨S²⟩_in_ωB97M-V": 0.75, "starts_relaxed": {"by the learned potential": 36, "by DFT": 2}, "in_ωB97X-D3(BJ)": {"parts": [{"part": "CH2", "count": 1, "distances_Å": {"C–H": [1.098, 1.101]}, "Hirshfeld_charge_e": 0.11, "Hirshfeld_spin": 0.01}, {"part": "CH2", "count": 1, "distances_Å": {"C–C": 1.537, "C–H": [1.098, 1.101]}, "Hirshfeld_charge_e": 0.11, "Hirshfeld_spin": 0.01}, {"part": "CH2", "count": 2, "distances_Å": {"C–C": 1.532, "C–H": [1.103, 1.113]}, "Hirshfeld_charge_e": 0.24, "Hirshfeld_spin": 0.15}, {"part": "NH", "count": 1, "distances_Å": {"C–N": [1.442, 1.442], "N–H": 1.02}, "Hirshfeld_charge_e": 0.31, "Hirshfeld_spin": 0.69}], "zero_point_energy_eV": 3.505, "atoms_Å": "C 0.000 0.000 0.000; C -1.486 0.048 0.391; C -1.845 -1.427 0.602; N -0.595 -2.021 1.008; C 0.550 -1.161 0.835; H 0.530 0.939 0.208; H 0.120 -0.225 -1.071; H -2.117 0.516 -0.376; H -1.630 0.602 1.331; H -2.631 -1.656 1.341; H -2.144 -1.935 -0.342; H -0.527 -2.966 1.384; H 1.393 -1.735 0.413; H 0.864 -0.846 1.854"}}], "run_times": ["ωB97X-D3(BJ) relaxations of a neutral species, with its vibrations, and its single points in four functionals and with spin–orbit coupling, and its ions at that structure, its Hartree–Fock orbitals and its dipole in small fields, in PySCF, 4 runs (1 to 14 atoms): 6 to 532 s each on 4 vCPUs (AMD EPYC).", "CCSD(T) in a quadruple-zeta basis, in PySCF, 14 runs (13 to 14 atoms): 93 to 799 s each on 8 vCPUs (AMD EPYC, Intel Xeon).", "search over the ions' shapes, conformers and spins, with the learned potential OrbMol-v2, 3 runs (13 to 14 atoms): 75 to 91 s each on 4 vCPUs (AMD EPYC).", "ωB97X-D3(BJ) relaxations of a cation, with its vibrations, and its single points in four functionals and with spin–orbit coupling, in PySCF, 4 runs (1 to 14 atoms): 4 to 335 s each on 4 vCPUs (AMD EPYC).", "ωB97X-D3(BJ) relaxations of an anion, in PySCF (14 atoms): 45 s on 4 vCPUs (AMD EPYC).", "ωB97X-D3(BJ) relaxations of an anion, with its vibrations, and its single points in four functionals and with spin–orbit coupling, in PySCF, 3 runs (1 to 13 atoms): 4 to 564 s each on 4 vCPUs (AMD EPYC).", "CCSD(T) in a quadruple-zeta basis, in PySCF, 3 runs (1 atoms): 4 s each on 4 vCPUs (AMD EPYC).", "search over shapes, conformers and spins, with the learned potential OrbMol-v2 (13 atoms): 23 s on 4 vCPUs (AMD EPYC)."]}